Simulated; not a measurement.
{"formula": "Gd(SH)2Cl", "space_group": "P2_1/m", "property": "Bader charges", "method": {"name": "r²SCAN+rVV10, with Bader's analysis of the density", "program": "our DFT code", "known_error": "In our tests on over 100 crystals, our DFT code's and VASP's mean charges of an element differed by 0.01 e in the median, and by about 0.3 e at most, in perchlorates, where our DFT code's match a calculation with all the electrons."}, "notes": ["A Bader charge is not an oxidation state: in a salt it's usually smaller, and in an alloy it also counts how the atoms share the space.", "Our own script averages the atoms' charges, and gives any maximum of the density on a bond between two like atoms of a non-metal or metalloid to those atoms.", "The remaining notes are on the crystal's structure and ground state.", "The gap in r²SCAN+rVV10 is typically 20 to 30% too narrow, by our tests.", "r²SCAN+rVV10 can choose the wrong magnetic order, or give one to a crystal that really has none."], "caution": "The crystal's structure or ground state is in some doubt; see the notes after the results.", "structure": {"cell": {"a": 7.546, "b": 4.189, "c": 7.71, "beta": 120.81}, "sites": [["Gd", "2e", 0.1706, 0.25, 0.3359], ["H", "2e", 0.2683, 0.25, 0.8985], ["H", "2e", 0.6271, 0.25, 0.2289], ["S", "2e", 0.101, 0.25, 0.9171], ["S", "2e", 0.8146, 0.25, 0.3973], ["Cl", "2e", 0.5848, 0.25, 0.6924]], "relaxed_in": "r²SCAN+rVV10", "starting_structure": "a calculated one, made by putting other elements into a structure from the Materials Project or the Crystallography Open Database and relaxing it with the learned potential PET-OMat"}, "values": {"mean_charges_e": {"Gd": 2.02, "H": -0.03, "S": -0.6, "Cl": -0.75}, "mean_basin_volumes_Å3": {"Gd": 16.1, "H": 7.3, "S": 23.6, "Cl": 26.5}}, "ground_state": {"method": "r²SCAN+rVV10", "program": "our DFT code", "energy_above_hull_meV_per_atom": 0, "magnetic_order": "ferromagnetic", "kind_of_order_is_decided_in_this_method": false}, "notes_on_the_results": {"notes": ["The remaining notes are on the crystal's structure and ground state.", "The crystal's strongest bonds, judged by their lengths, formed layers before its relaxation, and now form a three-dimensional network.", "The magnetic order is undecided, since the lowest states are too close to rank with confidence."]}, "run_times": {"this_property": ["Our DFT code, r²SCAN+rVV10 single point with Bader charges (12 atoms, 200 k-points, spin-polarised): 18 s on 16 vCPUs (AMD EPYC)."]}}